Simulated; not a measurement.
{"formula": "Dy2Al3Si2", "space_group": "C2/m", "property": "electron–phonon coupling and superconductivity", "method": {"name": "Harmonic phonons and their coupling to the electrons by linear response in r²SCAN, without spin–orbit coupling, and then the isotropic Eliashberg equations, with an assumed μ* of 0.13, the conventional value (arXiv:cond-mat/9604124), which we take at the phonons' root mean square energy", "program": "our DFT code", "known_error": "In our tests on 39 superconductors it gave 0.3 to 5.5 times the measured transition temperature, and typically 1.3 times, on 20 its λ was typically 1.5 times the value inferred from experiment, and a few metals that hardly superconduct, or don't, got transitions of up to 12 K, but no crystal in those tests has 4f moments."}, "notes": ["The mesh of phonons stands for a supercell 12 Å wide. The electrons' smearing of 0.4 eV, with which the phonons were calculated, can hide a weak charge-density wave. For the sums over the Fermi surface, the phonons and their coupling were interpolated onto a much denser mesh.", "The 4f moments of Dy, which would break the pairs and could remove any transition, are left out.", "A transition temperature of zero means that none was found down to 0.1 K.", "The remaining notes are on the crystal's structure and ground state.", "Dy is calculated as trivalent, with its 4f electrons held in the core, so their moment and levels are left out. Its PAW file is pslibrary's, regenerated with an added f projector that was set by agreement with VASP."], "caution": "Some of these results are doubtful; see the notes after them.", "structure": {"cell": {"a": 10.131, "b": 4.033, "c": 6.587, "beta": 100.97}, "sites": [["Dy", "4i", 0.3801, 0, 0.6777], ["Al", "2a", 0, 0, 0], ["Al", "4i", 0.3064, 0, 0.132], ["Si", "4i", 0.0924, 0, 0.6408]], "relaxed_in": "r²SCAN", "starting_structure": "a measured one from the Crystallography Open Database"}, "values": {"electron_phonon_coupling_lambda": 0.28, "lambda_by_the_element_that_moves": {"Dy": 0.09, "Al": 0.12, "Si": 0.07}, "three_lowest_branches_share_of_lambda_percent": 20, "most_strongly_coupled_share_of_the_zone_that_gives_half_of_lambda_percent": 43, "superconducting_temperature_without_4f_moments_K": 0.0, "superconducting_temperature_at_other_mu_star_without_4f_moments_K": {"0.10": 0, "0.16": 0}, "superconducting_temperature_anisotropic_without_4f_moments_K": 0.0, "sommerfeld_coefficient_with_phonon_enhancement_mJ_per_K2_per_mol_of_formula_units": 5.6, "states_of_both_spins_at_fermi_level_per_eV_per_atom": 0.27, "plasma_energy_eV": 4.3, "root_mean_square_fermi_speed_1e6_m_per_s": 0.72, "coupling_weighted_logarithmic_mean_phonon_energy_meV": 22, "coupling_weighted_root_mean_square_phonon_energy_meV": 27, "lambda_times_mean_square_phonon_energy_meV2": 210, "phonon_energy_below_which_half_of_lambda_lies_meV": 24, "highest_phonon_energy_meV": 51}, "ground_state": {"method": "r²SCAN", "program": "our DFT code", "energy_above_hull_meV_per_atom": 0, "magnetic_order_without_4f_moments": "none"}, "notes_on_the_results": {"notes": ["With an eighth of the points on the mesh for the Fermi surface, λ comes out 2% lower. The full mesh's density of states is within 3% of the converged one. The phonons' own mesh wasn't refined. The phonons were calculated directly at none of the wavevectors that would double the primitive cell, so an instability there could be missed."]}, "run_times": {"this_property": ["Our DFT code, r²SCAN single point (7 atoms, 72 k-points): 5 s on 4 vCPUs (AMD EPYC).", "Our DFT code, r²SCAN single point (7 atoms, 750 k-points): 11 s on 16 vCPUs (AMD EPYC).", "Our DFT code, r²SCAN relaxation (7 atoms, 300 k-points, 4 steps): 21 s on 4 vCPUs (Intel Xeon Platinum 8259CL).", "Our DFT code, r²SCAN DFPT electron–phonon coupling with its ground state, Boltzmann resistivity and Eliashberg equations (7 atoms, 405 k-points, 15-point q-mesh, 7,680-point fine k- and q-mesh): 53 min on 60 vCPUs (Intel Xeon).", "Together these used 53 vCPU-hours."]}}